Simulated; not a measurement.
{"formula": "V3Rh7", "space_group": "C2/m", "property": "plasma frequency and Fermi velocity", "method": {"name": "r²SCAN", "program": "The DFT code and BoltzTraP2 26.3.1", "known_error": "In our tests on 28 metals, its plasma frequencies missed the measured ones by 13% in the median and were mostly too high, most of all in the magnets Fe and FeSn, at 1.7 and 2.6 times the measured."}, "notes": ["BoltzTraP2 interpolated the bands from 3302 irreducible k-points. The sums over the Fermi surface are at 300 K, without spin–orbit coupling. The plasma frequency is Drude's, unscreened. All electrons are taken to have one mean free path λ, which isn't calculated. Correlations that make electrons heavier are left out."], "structure": {"cell": {"a": 13.712, "b": 3.784, "c": 5.331, "beta": 102.93}, "sites": [["V", "2a", 0, 0, 0], ["V", "4i", 0.1943, 0, 0.6211], ["Rh", "2c", 0, 0, 0.5], ["Rh", "4i", 0.2037, 0, 0.1199], ["Rh", "4i", 0.3952, 0, 0.6846], ["Rh", "4i", 0.4022, 0, 0.1919]], "relaxed_in": "r²SCAN", "starting_structure": "a calculated one from the Alexandria database"}, "values": {"plasma_frequency_eV": 4.02, "rms_fermi_velocity_1e5_m_per_s": 3.41, "resistivity_times_mean_free_path_1e-16_ohm_m2": 11.4, "lowest_plasma_frequency_eV": 3.44, "highest_plasma_frequency_eV": 4.3, "resistivity_times_mean_free_path_along_best_axis_1e-16_ohm_m2": 9.75, "resistivity_times_mean_free_path_along_worst_axis_1e-16_ohm_m2": 16.6}, "ground_state": {"method": "r²SCAN", "program": "dft", "energy_above_hull_meV_per_atom": 24, "magnetic_order": "none"}, "notes_on_the_results": {"notes": ["The plasma frequency is 4.30 eV at 3° from c, 4.28 along b and 3.44 at 3° from the normal to the bc plane, with a root mean square of 4.02. On their own k-mesh, these sums have 0.72 states per eV and atom at the Fermi level.", "The resistivity times λ is 9.75 × 10⁻¹⁶ Ω m² along b, 10.0 at 5° from the normal to the ab plane and 16.6 at 5° from a, with a harmonic mean of 11.4."]}, "run_times": {"this_property": ["r²SCAN single point with band energies, 11 runs (10 atoms, 360 k-points): from 12 s to 23 s (both of those: bands at 617 k-points) on 16 vCPUs (AMD EPYC), summing to 3.3 min.", "BoltzTraP2, band interpolation and Boltzmann transport, 3 runs (10 atoms, 10 bands): from 4 s (163 irreducible k-points) to 9 s (1,234 irreducible k-points) on 4 vCPUs (AMD EPYC), summing to 18 s.", "BoltzTraP2, band interpolation and Boltzmann transport (10 atoms, 10 bands, 3,302 irreducible k-points): 25 s on 32 vCPUs (AMD EPYC).", "Together these used 67 vCPU-minutes."]}}